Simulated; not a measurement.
{"title": "A matched pair for the selective deposition of Ru: Ru(EtCp)₂, with HCOOH as the inhibitor, on Ru(0001) and on SiO₂", "precursor": "Ru(EtCp)₂ [bis(ethylcyclopentadienyl)ruthenium]", "inhibitor": "HCOOH [formic acid]", "co-reactant": "H₂ [hydrogen]", "series": ["Selective deposition: Ru(EtCp)₂ [bis(ethylcyclopentadienyl)ruthenium], after each inhibitor, on two surfaces. The first is bare Ru(0001), and the second is amorphous SiO₂ with 4.1 OH per nm²"], "method": "Plane-wave PAW DFT, on periodic slabs. Learned potentials quenched any glass and proposed the poses and paths, and r²SCAN+rVV10 refined the lowest, so it gives the structures, bond lengths and charges. The other functionals' energies are single points on those structures, with hybrids only where the slab has a gap. A lower pose or path may exist, and only a few sorts of first reaction were searched. On a layer those were up to three sorts at what is left of the surface, and one attack on the inhibitor.", "known_errors": "Such calculations failed our test of whether they predict a measured selectivity. A kinetic rule, which we fixed beforehand, turned their energies into a call of growth on one surface, on the other, or with no selectivity. It was right for 22 of 50 published cases (44%), where always saying “no selectivity” is right for 25. Of the 25 selective cases it got 6 and had 3 backwards, and it called 9 of the other 25 selective. Where all the functionals agreed it was right for 19 of 38. On 24 further cases it got 11, as does that same guess. This tests the slabs, the energies and that rule together, and says nothing of any one energy's accuracy. The simpler comparisons of rates that are given here weren't tested themselves, and neither they nor the methods' agreement should be read as a forecast of whether or where a film grows. Each surface is one small, ideal patch, which is taken to stay as it is. A rate is that of the most reactive site that was found, however scarce, so a face with few such sites can seem as reactive as one with many. Steps, grain boundaries, dirt, later reactions, the precursor's decomposition in the gas and the growth of nuclei are left out, so a ratio of first steps' rates isn't a film's selectivity. This method's transition states missed our check against measurements: r²SCAN+rVV10 put 18 of 19, mostly of small molecules on silicon and metals, lower against the gas than experiments do, and was off by 0.38 eV on average (76% of their mean size, or 3.7 decades in a rate at 250 °C), and rev-vdW-DF2 by 0.30 eV (59%). A second check judged r²SCAN+rVV10's mean errors by pass marks that we fixed beforehand. Its measurements are mostly of small molecules, and its desorptions mostly of weakly bound ones, near 200 K. The 55 free-energy barriers to desorption from metals were 22% off, mostly too high, which passes, but is no better than guessing one value for all (rev-vdW-DF2 was 30% off, mostly too low, and misses). Without Au and Ag r²SCAN+rVV10's error is 32%, which would miss. The 31 on bare oxides and graphite were 18% off, which passes (rev-vdW-DF2 was 29% off, and misses). The 20 prefactors of desorption were 1.5 decades off, mostly too high, which only just passes, but is no better than guessing one value for all. The 16 free-energy barriers to a first reaction on metals were 26% off, mostly too low, which misses (rev-vdW-DF2 was 26% off, mostly too low, and misses). The 14 free-energy barriers to a layer's decomposition on metals were 51% off, mostly too high, which misses, and is no better than guessing one value for all (rev-vdW-DF2 was 50% off, and misses). The worst was four times too high, in a perfect layer that left its fragments no free site, and 3 more layers gave no value. The 10 chances that a precursor reacts at a collision were 4.2 decades off, too high in 8, which misses, and is no better than guessing one value for all (rev-vdW-DF2 was 4.0 decades off, too high in 8, and misses). About half of those references are our estimates from the dose that saturates a face, whereas the calculation is for its best site. The 12 chances that H₂ or CH₄ reacts at a collision with a metal were 1.6 decades off, too high in 12, which passes (rev-vdW-DF2 was 1.0 decades off, too high in 10, and passes). The 43 full layers' densities were 27% off, which misses. On metals the outcome was right for 42 of 43 molecules that react on heating, and 18 of 27 that leave whole, which misses. Another 5 of its slowest cases hadn't ended. No rate was checked for a precursor of Mo, Ru or Hf, on a native oxide, or for any precursor on a layer. The SiO₂ slab isn't in its lowest form. The values here count from the slab as it was prepared, unless they say otherwise.", "definitions": "Energies are electronic ones, in eV, with no zero-point term. A binding energy, a top and a reaction energy count from the surface and the molecule apart, and are negative where they lie lower. A reaction's top is its highest saddle, or what stands in for one, and its products may lie higher still. Its barrier is that top above the whole molecule's bound state, as it's given. No barrier was searched between that state and the gas or a path's start, so the desorption barrier is taken as the binding's size. A reaction's values are those of the site where its path was followed, and its product may lie lower at another. A table of the fastest reaction's rates takes each method's own fastest at each temperature. But on a layer each reaction's way in from the gas was followed too, and gives the top where it's the harder step. A layer's loss counts from the intact layer, with any co-reactant apart. It's that of one of the better-held molecules, so a weaker one may go sooner, and the last ones later. A method that has no value for it is given r²SCAN+rVV10's in the fates. Those and the uptakes are a freshly dosed layer's, before any co-reactant. A star marks what is bound to the surface, and ·H a molecule or ligand that has taken up a hydrogen.", "rates": {"about": "Rates are by transition-state theory, from each named method's energies on r²SCAN+rVV10's structures, with a value for each temperature. The spread is the range of the methods' logarithms. rev-vdW-DF2 and optB88-vdW are close kin, so their agreement shows little. Gases are ideal, with their translation, rigid rotation, symmetry number and spin. Calculated vibrations are r²SCAN+rVV10's harmonic ones, of the whole molecule and of the surface's light atoms that it engages. A small imaginary one counts as real, and any under 50 cm⁻¹ is raised to that. Estimated vibrations come from a rule of ours, which turns a gas's rigid motions into soft vibrations and is fitted to calculated ones, so their prefactors are only typical ones. On 919 calculated states, most of them outside that fit, it misses the free energy's thermal part by 12% on average (about 13-fold in a rate at 280 °C), and by far more with bulky ligands, so it's shifted to match a like calculated state where there is one. For a bulky precursor that is bonded or reacting on an insulator's layer, that shift instead comes from fits of ours to how tightly its structure is held, made on about 4,000 calculated states. With each face left out in turn, they miss those states' thermal part by 5% on average (about threefold in a rate at 250 °C). They're less sure in the most crowded states, and at a top that is no saddle. On a conductor's layer the same fits are used, and are less sure, since they were made on insulators. They're corrected there by half of their mean miss on the clean face, for that precursor or else for others. Every site is taken to cover 0.2 nm², to match the calculated one, to ignore its neighbours and to trap each molecule that strikes it while it's empty. Desorption follows from that by detailed balance. “At once” marks a constant over kT/h, about 10¹³ s⁻¹, where this theory fails and no spread is given. A reaction's rate is how fast an unreacted site is converted for good, if that were its only reaction. A product can fall back until its by-product leaves, or until a further step uses it up, which is assumed to take a second. Only the time that a site spends unreacted is counted, so a rate can exceed that step's. A layer's group that leaves as a molecule counts as lost only once it's in the gas. An H atom that splits off an arriving molecule on a metal is assumed not to return. The rate includes the wait for a molecule, so it can't exceed the collisions, and methods that all reach that limit may still differ on the barrier. Tunnelling, other conformers and a weakly bound molecule's free gliding are left out, so the spread isn't the whole error. These are single steps on an ideal face, and not rates of growth.", "celsius": [150, 250, 350], "pressures_Pa": {"precursor": 10, "inhibitor": 100, "co-reactant": 100}}, "surfaces": {"Ru(0001)": {"is": "bare Ru(0001)", "work_function_eV": {"r²SCAN+rVV10": 5.15}}, "SiO₂": {"is": "amorphous SiO₂ with 4.1 OH per nm²", "note": "This is one patch of 1.5 nm² of one glass, whose sites differ from each other and from other patches'. It has strained small rings, and hollows about 5 Å deep.", "slab's_band_edges_from_the_vacuum_eV": {"r²SCAN+rVV10": {"highest_filled": -8.15, "lowest_empty": -1.93}, "HSE06-D3(BJ)": {"highest_filled": -9.09, "lowest_empty": -1.75}}}}, "precursor_on_the_clean_surfaces": {"Ru(0001)": {"cell": "1.01 nm², 64 atoms before the gas, 3×3 k-points and 510 eV", "doubts": ["Some of these results are doubtful; see the notes after them."], "whole_molecule": {"held_by": "3 bonds between its Ru and the face's Ru and 5 bonds between its C and the face's Ru", "shortest_distances_Å": {"its Ru to the face's Ru": 2.56, "its C to the face's Ru": 2.14}, "its_most_stretched_bond": "Ru–C, by 114%", "bader_charge_of_the_bound_molecule_e": -0.38, "binding_energy_eV": {"r²SCAN+rVV10": -3.15, "rev-vdW-DF2": -2.7, "optB88-vdW": -2.62, "spread": "0.53 eV (17%)"}, "vibrations": "calculated", "desorption": {"log10_prefactor_per_second_at_250_C": 18.1, "log10_rate_constant_per_second": {"r²SCAN+rVV10": [-20.3, -13.0, -8.0], "rev-vdW-DF2": [-15.0, -8.6, -4.3], "optB88-vdW": [-14.0, -7.9, -3.7], "spread": [6.3, 5.1, 4.3]}}}, "fastest_reaction_by_r²SCAN+rVV10_at_250_C": {"equation": "Ru(EtCp)₂ → C₁₄H₁₇Ru* + H*, by C–H scission", "doubts": ["Its top is the highest structure on the lowest way through all that DFT's search calculated, and may be no true saddle.", "Some of these results are doubtful; see the notes after them."], "sort": "scission of one of its C–H bonds", "lengths_at_its_top_Å": {"C–H, parting": 1.44}, "bader_charge_of_the_gas's_atoms_at_its_end_e": -0.59, "reaction_energy_eV": {"r²SCAN+rVV10": -3.94, "rev-vdW-DF2": -3.44, "optB88-vdW": -3.31, "spread": "0.63 eV (16%)"}, "vibrations": "calculated", "log10_prefactor_per_second_at_250_C": 13.0, "notes_on_the_results": {"doubts": ["An approximate top stands in for its transition state, so its rate is rough.", "On its path the molecule comes near its periodic image, so the values include that contact."]}}, "other_reactions": [{"equation": "Ru(EtCp)₂ → Ru(EtCp)* + EtCp*", "no_result": "DFT followed it, but its top, its product or its rate was unsound, so its values are left out. As calculated it wasn't clearly faster than those that are given, though it might be."}], "notes_on_the_results": {"doubts": ["The bound molecule comes within 2.3 Å of its periodic image, so its energy includes that contact.", "The bound molecule has a bond far longer than in the gas (Ru–C, by 114%), so it's only loosely called whole. Its binding, and the barriers that count from it, are those of a molecule that has already opened or partly come apart."]}}, "SiO₂": "It isn't given here."}, "inhibitor_on_the_clean_surfaces": {"Ru(0001)": {"cell": "1.01 nm², 64 atoms before the gas, 3×3 k-points and 540 eV", "whole_molecule": {"held_by": "1 bond between its O and the face's Ru", "shortest_distances_Å": {"its O to the face's Ru": 2.16}, "its_most_stretched_bond": "O–H, by 4%", "bader_charge_of_the_bound_molecule_e": -0.06, "binding_energy_eV": {"r²SCAN+rVV10": -1.01, "rev-vdW-DF2": -0.82, "optB88-vdW": -0.84, "spread": "0.19 eV (19%)"}, "vibrations": "calculated", "desorption": {"log10_prefactor_per_second_at_250_C": 16.7, "log10_rate_constant_per_second": {"r²SCAN+rVV10": [5.4, 7.6, 9.0], "rev-vdW-DF2": [7.6, 9.3, 10.5], "optB88-vdW": [7.4, 9.2, 10.4], "spread": [2.2, 1.7, 1.5]}}}, "fastest_reaction_by_r²SCAN+rVV10_at_250_C": {"equation": "HCOOH → O₂CH* + H*, by O–H scission", "sort": "scission of its O–H bond", "lengths_at_its_top_Å": {"O–H, parting": 1.43}, "bader_charge_of_the_gas's_atoms_at_its_end_e": -0.89, "reaction_energy_eV": {"r²SCAN+rVV10": -2.14, "rev-vdW-DF2": -1.81, "optB88-vdW": -1.82, "spread": "0.33 eV (15%)"}, "vibrations": "calculated and estimated", "log10_prefactor_per_second_at_250_C": 13.4}, "other_reactions": [{"equation": "HCOOH → CHO₂* + H*, by C–H scission", "doubts": ["Some of these results are doubtful; see the notes after them."], "r²SCAN+rVV10": {"reaction_energy_eV": -1.74}, "notes_on_the_results": {"doubts": ["Another proposed path, which might be lower, came to nothing in DFT.", "Its saddle is very loose, or another motion's.", "Its reaction energy is that of a lower form of the product, to which no way was calculated."]}}]}, "SiO₂": {"cell": "1.45 nm², 101 atoms before the gas, 1×1 k-points and 540 eV", "whole_molecule": {"held_by": "2 hydrogen bonds between its O and the face's H and 1 hydrogen bond between its H and the face's O", "shortest_distances_Å": {"its O to the face's H": 1.73, "its H to the face's O": 1.77}, "bader_charge_of_the_bound_molecule_e": 0.01, "binding_energy_eV": {"r²SCAN+rVV10": -0.91, "rev-vdW-DF2": -0.85, "optB88-vdW": -0.94, "HSE06-D3(BJ)": -0.9, "ωB97M-V": -0.86, "spread": "0.09 eV (10%)"}, "vibrations": "calculated", "desorption": {"log10_prefactor_per_second_at_250_C": 17.3, "log10_rate_constant_per_second": {"r²SCAN+rVV10": [7.7, 9.5, 10.8], "rev-vdW-DF2": [8.5, 10.2, 11.3], "optB88-vdW": [7.4, 9.3, 10.6], "HSE06-D3(BJ)": [7.8, 9.7, 10.9], "ωB97M-V": [8.3, 10.0, 11.2], "spread": [1.1, 0.9, 0.7]}}}, "fastest_reaction_by_r²SCAN+rVV10_at_250_C": {"equation": "OH* + HCOOH → O₂CH* + H₂O", "doubts": ["Some of these results are doubtful; see the notes after them."], "sort": "condensation of its O–H with the face's O–H group", "lengths_at_its_top_Å": {"O–H, parting": 2.95, "Si–O, parting": 2.04, "H–O, forming": 0.96, "Si–O, forming": 1.71}, "reaction_energy_with_the_by_product_in_the_gas_eV": {"r²SCAN+rVV10": 0.1, "rev-vdW-DF2": 0.12, "optB88-vdW": 0.08, "HSE06-D3(BJ)": 0.09, "ωB97M-V": 0.07, "spread": "0.05 eV (50%)"}, "the_same_with_the_product_settled_to_a_lower_form_which_the_rates_do_not_use_eV": {"r²SCAN+rVV10": -0.04, "rev-vdW-DF2": -0.03, "optB88-vdW": -0.08, "HSE06-D3(BJ)": -0.06, "ωB97M-V": -0.05, "spread": "0.05 eV"}, "desorption_barrier_of_the_by_product_eV": {"r²SCAN+rVV10": 0.57, "rev-vdW-DF2": 0.52, "optB88-vdW": 0.57, "HSE06-D3(BJ)": 0.54, "ωB97M-V": 0.49, "spread": "0.08 eV (14%)"}, "vibrations": "calculated and estimated", "log10_prefactor_per_second_at_250_C": 11.9, "notes_on_the_results": {"doubts": ["A stretch of its way has no located saddle, and a higher one may lie there.", "Its top has no imaginary vibration among the atoms that were moved, so it's very flat, or needs more of the face to move."]}}, "other_reactions": [{"equation": "HCOOH → O₂CH* + H*, by O–H scission, opening one of the face's Si–O bonds", "doubts": ["Some of these results are doubtful; see the notes after them."], "r²SCAN+rVV10": {"reaction_energy_eV": -1.07}, "notes_on_the_results": {"doubts": ["A path with a saddle 0.11 eV lower was passed over, for its poorer product or its other stages.", "Its reaction energy is that of a lower form of the product, to which no way was calculated."]}}]}}, "inhibitor_layers": {"Ru(0001)": {"form": "a layer of CHO₂ from HCOOH, held by O–Ru bonds (HCOOH → CHO₂* + ½ H₂)", "height_Å": 3.7, "bonds_to_the_face": {"O–Ru": {"for_each_molecule": 2.0, "mean_Å": 2.08}}, "share_of_the_face_hidden_from_above": 0.96, "widest_opening_from_above_Å": 1.5, "widest_opening_with_one_missing_Å": 2.2, "energy_of_adding_the_first_eV": {"r²SCAN+rVV10": -1.51, "rev-vdW-DF2": -1.3, "optB88-vdW": -1.38, "spread": "0.21 eV (14%)"}, "loss_by_heat": {"equation": "CHO₂* → H* + CO₂", "doubts": ["Some of these results are doubtful; see the notes after them."], "reaction_energy_with_the_by_product_in_the_gas_eV": {"rev-vdW-DF2": 0.89, "optB88-vdW": 0.99}, "vibrations": "calculated", "log10_rate_per_molecule_per_second": {"rev-vdW-DF2": [3.7, 5.5, 6.8], "optB88-vdW": [1.8, 3.9]}, "notes_on_the_results": {"doubts": ["A stretch of its way has no located saddle, and a higher one may lie there."]}}, "loss_by_H₂": {"equation": "CHO₂* + H₂ → HCOOH + H*", "reaction_energy_with_the_by_product_in_the_gas_eV": {"rev-vdW-DF2": 0.87, "optB88-vdW": 1.02}, "vibrations": "calculated", "log10_rate_per_molecule_per_second": {"rev-vdW-DF2": [-4.6, -3.1], "optB88-vdW": [-5.6, -3.9, -2.8]}}}, "SiO₂": {"form": "a layer of CHO₂ from HCOOH, held by O–Si bonds, in place of some of the face's OH (HCOOH + OH* → CHO₂* + H₂O)", "molecules_in_the_cell": 6, "molecules_per_nm2": 4.1, "height_Å": 1.2, "bonds_to_the_face": {"O–Si": {"for_each_molecule": 1.0, "mean_Å": 1.65}}, "share_of_the_face_hidden_from_above": 0.53, "widest_opening_from_above_Å": 4.7, "widest_opening_with_one_missing_Å": 4.8, "energy_of_adding_the_first_eV": {"r²SCAN+rVV10": -0.04, "rev-vdW-DF2": -0.04, "optB88-vdW": -0.08, "HSE06-D3(BJ)": -0.06, "ωB97M-V": -0.05, "spread": "0.04 eV"}, "loss_by_H₂": {"equation": "CHO₂* + H₂ → HCOOH + H*", "doubts": ["Some of these results are doubtful; see the notes after them."], "reaction_energy_with_the_by_product_in_the_gas_eV": {"r²SCAN+rVV10": 0.97, "rev-vdW-DF2": 0.84, "optB88-vdW": 0.99, "HSE06-D3(BJ)": 0.83, "ωB97M-V": 0.93, "spread": "0.16 eV (16%)"}, "vibrations": "calculated", "log10_rate_per_molecule_per_second": {"r²SCAN+rVV10": [-10.0, -7.6, -5.9], "rev-vdW-DF2": [-10.8, -8.2, -6.5], "optB88-vdW": [-11.8, -9.0, -7.1], "HSE06-D3(BJ)": [-11.0, -8.3, -6.6], "ωB97M-V": [-12.4, -9.5, -7.6], "spread": [2.4, 1.9, 1.7]}, "notes_on_the_results": {"doubts": ["The layer is crowded, in that its weakest molecule gains 0.6 eV less than a lone one in r²SCAN+rVV10. Any one molecule's loss can relieve that, so a fast loss may only thin the layer."]}}, "notes_on_the_results": {"doubts": ["At 200 °C, with the inhibitor at 100 Pa and what it gives off at 0.1 Pa, this layer's free energy is about 0.8 eV a cell above that of a layer of 2 molecules, by r²SCAN+rVV10 and a lone molecule's thermal terms. So it would fill only with more of the inhibitor, or less of that gas."]}}}, "precursor_on_a_full_layer": {"Ru(0001)": {"note": "These take the layer as given, though r²SCAN+rVV10 doesn't show it to stay at 150 or 250 or 350 °C.", "cell": "1.57 nm², with 148 atoms in the slab and its layer, 2×2 k-points and a cutoff of 540 eV", "not_searched": ["The clean face's reaction Ru(EtCp)₂ → Ru(EtCp)* + EtCp* wasn't searched here."], "whole_molecule": {"held_by": "no bond or hydrogen bond, going by distances", "shortest_distances_Å": {"its H to an inhibitor's O": 2.27}, "height_of_its_Ru_above_the_undisturbed_layer's_highest_heavy_atom_Å": 3.7, "bader_charge_of_the_bound_molecule_e": 0.02, "binding_energy_eV": {"r²SCAN+rVV10": -0.92, "rev-vdW-DF2": -0.76, "optB88-vdW": -1.05, "spread": "0.29 eV (32%)"}, "vibrations": "estimated", "desorption": {"log10_prefactor_per_second_at_250_C": 18.2, "log10_rate_constant_per_second": {"r²SCAN+rVV10": [8.6, 10.5, 11.7], "rev-vdW-DF2": [10.5, 12.0, 13.0], "optB88-vdW": [7.1, 9.3, 10.7], "spread": [3.4, 2.7, 2.3]}}}}, "SiO₂": {"cell": "1.45 nm², with 113 atoms in the slab and its layer, 1×1 k-points and a cutoff of 540 eV", "not_searched": ["The layer leaves no site for exchange of its EtCp with the face's O–H."], "whole_molecule": {"held_by": "no bond or hydrogen bond, going by distances", "shortest_distances_Å": {"its H to the face's Si": 2.81}, "height_of_its_Ru_above_the_undisturbed_layer's_highest_heavy_atom_Å": 1.1, "bader_charge_of_the_bound_molecule_e": 0.06, "binding_energy_eV": {"r²SCAN+rVV10": -0.87, "rev-vdW-DF2": -0.72, "optB88-vdW": -1.06, "HSE06-D3(BJ)": -0.89, "ωB97M-V": -0.95, "spread": "0.34 eV (39%)"}, "vibrations": "estimated", "desorption": {"log10_prefactor_per_second_at_250_C": 18.2, "log10_rate_constant_per_second": {"r²SCAN+rVV10": [9.2, 11.0, 12.1], "rev-vdW-DF2": [10.9, 12.4, "at once"], "optB88-vdW": [7.0, 9.2, 10.6], "HSE06-D3(BJ)": [9.0, 10.8, 12.0], "ωB97M-V": [8.3, 10.2, 11.5], "spread": [3.9, 3.2, null]}}}}}, "precursor_on_a_layer_with_one_molecule_missing": {"Ru(0001)": {"note": "These take the layer as given, though r²SCAN+rVV10 doesn't show it to stay at 150 or 250 or 350 °C.", "cell": "1.57 nm², with 144 atoms in the slab and its layer, 2×2 k-points and a cutoff of 540 eV", "not_searched": ["The clean face's reaction Ru(EtCp)₂ → Ru(EtCp)* + EtCp* wasn't searched here.", "The products of an attack at the O that anchors the inhibitor, with a ligand going to the face's Ru didn't keep their bonds as DFT relaxed them."], "whole_molecule": {"held_by": "no bond or hydrogen bond, going by distances", "shortest_distances_Å": {"its H to an inhibitor's O": 2.34}, "height_of_its_Ru_above_the_undisturbed_layer's_highest_heavy_atom_Å": 3.4, "bader_charge_of_the_bound_molecule_e": 0.01, "binding_energy_eV": {"r²SCAN+rVV10": -0.9, "rev-vdW-DF2": -0.74, "optB88-vdW": -1.0, "spread": "0.26 eV (29%)"}, "vibrations": "estimated", "desorption": {"log10_prefactor_per_second_at_250_C": 18.2, "log10_rate_constant_per_second": {"r²SCAN+rVV10": [8.9, 10.7, 11.9], "rev-vdW-DF2": [10.8, 12.2, "at once"], "optB88-vdW": [7.7, 9.7, 11.1], "spread": [3.1, 2.5, null]}}}, "fastest_reaction_by_r²SCAN+rVV10_at_250_C": {"equation": "Ru(EtCp)₂ → C₁₄H₁₇Ru* + H*, by C–H scission", "doubts": ["Some of these results are doubtful; see the notes after them."], "sort": "scission of one of its C–H bonds", "lengths_at_its_top_Å": {"C–H, parting": 1.82}, "reaction_energy_eV": {"r²SCAN+rVV10": 0.45, "rev-vdW-DF2": 0.74, "optB88-vdW": 0.64, "spread": "0.29 eV (64%)"}, "vibrations": "estimated", "log10_prefactor_per_second_at_250_C": 12.8, "notes_on_the_results": {"doubts": ["By r²SCAN+rVV10 at 250 °C its H could return within a second, so its rate holds only if that H is carried off.", "Its saddle wasn't followed down to the reactants and the products."]}}}, "SiO₂": {"cell": "1.45 nm², with 111 atoms in the slab and its layer, 1×1 k-points and a cutoff of 540 eV", "whole_molecule": {"held_by": "no bond or hydrogen bond, going by distances", "shortest_distances_Å": {"its H to an inhibitor's O": 2.23}, "height_of_its_Ru_above_the_undisturbed_layer's_highest_heavy_atom_Å": 0.8, "bader_charge_of_the_bound_molecule_e": 0.04, "binding_energy_eV": {"r²SCAN+rVV10": -0.88, "rev-vdW-DF2": -0.75, "optB88-vdW": -1.03, "HSE06-D3(BJ)": -0.9, "ωB97M-V": -0.95, "spread": "0.28 eV (32%)"}, "vibrations": "estimated", "desorption": {"log10_prefactor_per_second_at_250_C": 18.2, "log10_rate_constant_per_second": {"r²SCAN+rVV10": [9.1, 10.9, 12.1], "rev-vdW-DF2": [10.6, 12.1, 13.1], "optB88-vdW": [7.3, 9.4, 10.8], "HSE06-D3(BJ)": [8.8, 10.6, 11.9], "ωB97M-V": [8.2, 10.2, 11.5], "spread": [3.3, 2.7, 2.3]}}}}}, "comparison": {"about": "These are calculated steps on ideal slabs, and no forecast of whether or where a film grows, even where the methods agree. A rule that we built on such steps called 22 of 50 published cases of selective deposition rightly (44%), where always saying “no selectivity” gets 25. What follows comes from the same states as the rates above. The precursor's uptake is how often an empty site gains it for at least a second. Where the bound molecule stays that long, every collision is assumed to count, less any that a calculated saddle before that state turns back. Otherwise it's the collisions times the chance of its likeliest reaction that leaves its central atom there. It has a range where a product can fall back or carry that atom off, or where the whole molecule, if it ignored its neighbours, would fill most sites but leaves within a second, as the further step that uses that state up takes a second or no time. Where r²SCAN+rVV10 has a by-product leave within that second, its calculated exit is the further step, and gives no range. By our own criterion the inhibitor stays where a lone molecule takes the layer's form within 100 s at 100 Pa, and then can't return to the gas within a second. A form that loses an H to a metal, or an acidic one to a bare metallic nitride's N or a metal's adsorbed O (whose hop to the metal is assumed), stays instead unless it's over 0.2 eV uphill in free energy, with that H adsorbed or gone as H₂ at 0.1 Pa, and always where we lack the H's energy. The layer is then taken to be complete, unless heat removes one of its molecules, or takes one over the top of a scission on a metal (other than a β hydrogen's), within a second, which may only thin it, and the precursor then has no rate. Nor has it where a form that wouldn't last crosses such a top, or loses one of two fragments other than H, sooner than it returns to the gas. Otherwise, where no form stays the surface is taken to be clean, though a few molecules may still break there, and where only another form does, whose layer wasn't calculated, the precursor has no rate. A layer is full by our own cut-off on what a further molecule gains, and a missing molecule's site is as it was before the inhibitor came. Further bonds, cross-links and reactions of a molecule's leftover ligands are left out, and only a few sorts of loss were searched. A form that has given off a by-product is assumed not to return, though on a hydroxylated oxide it might, by taking a neighbouring OH's proton.", "the_inhibitor's_fate": {"Ru(0001)": {"r²SCAN+rVV10": ["thins or decomposes", "thins or decomposes", "thins or decomposes"], "rev-vdW-DF2": ["thins or decomposes", "thins or decomposes", "thins or decomposes"]}, "SiO₂": {"note": "These leave out its decomposition, which has no calculated rate.", "r²SCAN+rVV10": ["stays but may not fill its layer", "stays but may not fill its layer", "stays but may not fill its layer"], "rev-vdW-DF2": ["stays but may not fill its layer", "stays but may not fill its layer", "stays but may not fill its layer"], "optB88-vdW": ["stays but may not fill its layer", "stays but may not fill its layer", "stays but may not fill its layer"], "HSE06-D3(BJ)": ["stays but may not fill its layer", "stays but may not fill its layer", "stays but may not fill its layer"], "ωB97M-V": ["stays but may not fill its layer", "stays but may not fill its layer", "stays but may not fill its layer"]}}, "at_250_C": {}}, "run_times": {"about": "Measured hours of all the calculations that this pair draws on, most of which other records share. A card is a GPU.", "programs": ["dft", "dft", "PET-MAD-S 1.6.0", "dft-python", "simple-dftd3 1.7"], "r²SCAN+rVV10": {"core_hours": 1638.13, "card_hours": 0.26}, "rev-vdW-DF2": {"core_hours": 258.25}, "optB88-vdW": {"core_hours": 226.95}, "HSE06-D3(BJ)": {"core_hours": 42.95, "card_hours": 0.07}, "ωB97M-V": {"core_hours": 212.03, "card_hours": 0.11}, "searches, and other runs": {"core_hours": 613.81, "card_hours": 0.22}}}